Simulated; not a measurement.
{"formula": "CuCdCr4S8", "space_group": "F-43m", "property": "band gap", "method": {"name": "HSE06, without phonons or spin–orbit coupling", "program": "dft", "known_error": "In our tests HSE06 left no gap in two magnets that are measured to have one of about 1 eV or more."}, "notes": ["The calculation keeps the crystal's symmetry, so it could miss a gap that needs orbitals or charges to order, or atoms to pair.", "The remaining notes are on the crystal's structure and ground state.", "Without a U, r²SCAN can turn an insulating sulfide or selenide with moments into a metal, as r²SCAN did GaV₄S₈ in our tests, though most such metals had no gap in HSE06 either.", "r²SCAN can give a metal moments that are too large, or that the real one lacks, and can choose the wrong order."], "structure": {"cell": {"a": 10.073}, "sites": [["Cu", "4a", 0, 0, 0], ["Cd", "4c", 0.25, 0.25, 0.25], ["Cr", "16e", 0.6269, 0.6269, 0.6269], ["S", "16e", 0.3902, 0.3902, 0.3902], ["S", "16e", 0.8671, 0.8671, 0.8671]], "relaxed_in": "r²SCAN", "starting_structure": "a calculated one, made by putting other elements into a structure from the Materials Project or the Crystallography Open Database and relaxing it with the learned potential PET-OMat"}, "values": {"band_gap_eV": 0.0}, "ground_state": {"method": "r²SCAN", "program": "dft", "energy_above_hull_meV_per_atom": 24, "band_gap_eV": 0.0, "magnetic_order": "ferromagnetic"}, "notes_on_the_results": {"notes": ["It isn't counted as a half-metal in HSE06: the minority spin has a gap of 2.01 eV, but the Fermi level lies at or beyond its lower edge.", "The remaining notes are on the crystal's structure and ground state.", "The ground state's Fermi level lies about 0.2 eV below a gap of about 0.9 eV, with 1 hole between them for every 14 atoms."]}, "run_times": {"this_property": ["HSE06 single point with band energies, 2 runs (14 atoms, 4×4×4 k-mesh, bands at 3 k-points, spin-polarised): 92 s to 1.9 min each on 16 vCPUs (Intel Xeon).", "PBEsol+U single point, 6 runs (14 atoms, 2×2×2 k-mesh, spin-polarised): 8 to 13 s each on 4 vCPUs (Intel Xeon), summing to 65 s.", "PBEsol+U search for the lowest filling of the orbitals (14 atoms, 2×2×2 k-mesh, spin-polarised, light settings): 9 s on 4 vCPUs (Intel Xeon).", "Together these used 60 vCPU-minutes."]}}